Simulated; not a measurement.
{"formula": "Y2MgSn", "space_group": "P4/mmm", "property": "orbital make-up of the electronic states", "method": {"name": "r²SCAN, with Löwdin's projections of the states", "program": "our DFT code", "known_error": "In our tests on 61 crystals, our DFT code and VASP agreed within 0.05 eV on a centre and 1 point on a share nine times in ten, but another choice of orbitals often changes a share by 10 to 60% of itself, and typically moves a centre by 0.1 eV, or by 0.3 for an early metal's d and 0.7 for a metal's p."}, "notes": ["Our DFT code projects the states on free atoms' orbitals, made orthogonal by Löwdin's method, and our own script averages over energy, so counts and shares are approximate.", "A shell's centre is the mean energy of the middle 80% of its filled states, over all its element's atoms, and its marks are the means around their 10% and 90% points. Its count includes its share of the bonds, so a formally empty shell has one too.", "Energies are from the Fermi level, and states are counted down to −17 eV. A shell may have gaps between its marks, so its centre is a mean and needn't be a level. Weight in a distant band can pull a mark far out, and the centre too.", "Densities of states are of both spins, and are converged to about 5%, except beside narrow peaks and in dips. Those at the Fermi level are averaged over about 0.1 eV, so beside a steep edge they take in its tail.", "The rest of the states lies in shells that aren't named, such as most elements' outer s, or in no orbital, as between the atoms. Most metals' empty p shells aren't projected on, so their neighbours' counts and shares take in part of that weight.", "The d shell of Y is wide enough to take in part of the neighbours' states, so its weight in the filled states and at the Fermi level can be too high.", "These states are calculated without spin–orbit coupling, which would split Sn 5p.", "The remaining notes are on the crystal's structure and ground state.", "r²SCAN can give a metal moments that are too large, or that the real one lacks, and can choose the wrong order."], "values": {"filled_shells": {"Y 4d": {"electrons_per_atom": 2.3, "centre_eV": -1.71, "lower_mark_eV": -4.8, "upper_mark_eV": -0.3}, "Sn 5s": {"electrons_per_atom": 1.4, "centre_eV": -7.81, "lower_mark_eV": -8.3, "upper_mark_eV": -6.0}, "Sn 5p": {"electrons_per_atom": 3.3, "centre_eV": -2.51, "lower_mark_eV": -4.2, "upper_mark_eV": -1.2}}, "states_at_the_fermi_level_per_eV_per_atom": 0.56, "mean_states_per_eV_per_atom_in_ranges_from_the_fermi_level": {"−1.5 to 0 eV": 0.55, "−0.3 to 0 eV": 0.58, "0 to 0.3 eV": 0.6, "0 to 1.5 eV": 0.76}, "shares_at_the_fermi_level_percent": {"Y 4d": 74, "Sn 5p": 8, "Sn 5s": 1, "the rest": 17}, "states_at_the_fermi_level_per_eV_per_atom_of_its_element": {"Y 4d": 0.83, "Sn 5s": 0.015, "Sn 5p": 0.19}}, "structure": {"cell": {"a": 4.892, "c": 4.42}, "sites": [["Y", "2e", 0, 0.5, 0.5], ["Mg", "1a", 0, 0, 0], ["Sn", "1c", 0.5, 0.5, 0]], "relaxed_in": "r²SCAN", "starting_structure": "a calculated one from the Alexandria database"}, "ground_state": {"method": "r²SCAN", "program": "our DFT code", "energy_above_hull_meV_per_atom": 109, "magnetic_order": "antiferromagnetic"}, "notes_on_the_results": {"notes": ["Within 1.5 eV of the Fermi level the density of states, per eV and atom and averaged over about 0.1 eV, is highest (1.02) at +0.80 eV. Within 1.5 eV of the Fermi level it is lowest (0.31) at −0.85 eV."]}, "run_times": {"this_property": ["Our DFT code, r²SCAN single point with density of states (8 atoms, 196 k-points, 1,568-point k-mesh for the density of states, spin-polarised): 12 s on 16 vCPUs (AMD EPYC)."]}}